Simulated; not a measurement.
{"formula": "Sr3Mg3Al8", "space_group": "Immm", "property": "optical response and colour of a metal", "method": {"name": "r²SCAN", "program": "dft", "known_error": "In our tests on 21 metals, its reflectance near 633 nm missed the measured one by 4 percentage points in the median, but by 19 to 28 in copper, TiN and AuAl₂, and in an earlier test by 38 in VN."}, "notes": ["The spectrum is that of independent particles, without local fields or spin–orbit coupling. The free electrons' damping isn't calculated, but taken as 0.1 eV. The transitions between bands are smeared by 0.1 eV, and their lifetimes, which would smooth peaks and dips, are left out.", "A reflectance is a flat surface's at normal incidence, and the colour is that of its mirror reflection in daylight. They and ε are means over polarisations. The film is free-standing and has that mean ε, and the sunlight is AM1.5G. The sphere is far smaller than the wavelength, and a value for a range is a mean over photon energy.", "The lowest plasmon is taken as the first energy at which ε₁ rises through zero with an ε₂ under 2, or under 5 if that zero is sharp. The strongest peak of energy loss can lie far higher. Over 8 eV ε₁ often grazes zero, so the plasmon can be many eV wide, and another zero could have counted. Its energy hasn't been tested against measurement."], "structure": {"cell": {"a": 4.572, "b": 10.333, "c": 13.947}, "sites": [["Sr", "2a", 0, 0, 0], ["Sr", "4i", 0, 0, 0.3023], ["Mg", "2d", 0.5, 0, 0.5], ["Mg", "4h", 0, 0.2036, 0.5], ["Al", "8l", 0, 0.2706, 0.1524], ["Al", "8l", 0, 0.3686, 0.3375]], "relaxed_in": "r²SCAN", "starting_structure": "a calculated one from the Alexandria database"}, "values": {"unscreened_plasma_energy_of_free_electrons_eV": 3.42, "least_unscreened_plasma_energy_over_polarisations_eV": 2.49, "polarisation_of_plasmon_and_onset": "along c", "lowest_plasmon_eV": 12.27, "interband_onset_eV": null, "reflectance_percent": {"450 nm": 66, "550 nm": 62, "633 nm": 61, "650 nm": 60}, "permittivity_at_633_nm": {"ε1": -0.84, "ε2": 31}, "interband_ε2": {"0.5 eV": 51, "0.75 eV": 28, "1 eV": 21, "1.25 eV": 37, "1.5 eV": 32, "2 eV": 30, "3 eV": 15, "5 eV": 3.2}, "plasmonic_quality_−ε1/ε2_at_633_nm": 0.03, "colour_CIELAB": {"L*": 83, "a*": 1, "b*": -3, "C*": 3}, "sunlight_absorbed_by_an_opaque_piece_percent": 38, "daylight_through_a_10_nm_film_percent": 15, "width_of_hyperbolic_range_eV": 0.0, "absorption_of_a_small_sphere_in_water_um2_per_um3": {"400 to 700 nm": 11, "700 to 1350 nm": 4.2}, "mean_interband_ε2_from_800_to_2500_nm": 31}, "ground_state": {"method": "r²SCAN", "program": "dft", "energy_above_hull_meV_per_atom": 12, "magnetic_order": "none"}, "notes_on_the_results": {"notes": ["The free electrons' plasma energy is 3.42 eV (3.7 along a, 2.5 along b and 3.9 along c). The plasmon is given for light polarised along c, where the crystal conducts best. That polarisation's ε₁ first rises through zero at 1.04 eV, but with an ε₂ of 26 that is too damped to count as a plasmon. The lowest zero that is sharp, or has little loss, is the plasmon at 12.27 eV.", "Up to 8 eV, the mean ε₂ of the transitions between bands has a local peak of 39 at 1.4 eV. For light polarised along c, the ε₂ of the transitions between bands is already over 1 at 0.3 eV, the lowest energy that is looked at, so no onset is given. A clear window, in which it stays under 1 just above the plasmon, is looked for only where the plasmon lies under 5 eV.", "At 633 nm, by axis, ε is 0.29 + 35i along a, −4.7 + 27i along b and 1.9 + 31i along c. Depending on the polarisation, it reflects 62% along a, 62% along b and 60% along c, a contrast of 2 points.", "The absorption of a small sphere of it in water has no strong, clear peak between 0.5 and 5 eV, but rises to 135 μm² per μm³ by 5 eV. The sphere's plasmon needs ε₁ near −3.5 and a small ε₂.", "From 1.40 eV to 2.01 eV, ε₁ is negative for one polarisation and positive for another, and that is the widest of several such stretches. But to count as hyperbolic it has to be larger in size than ε₂ in both, and no such range is 0.05 eV wide. Within that stretch it comes nearest at 1.52 eV, where ε is 7.4 + 30i along a, −5.8 + 39i along b and 1.5 + 24i along c."]}, "run_times": {"this_property": ["r²SCAN single point with independent-particle optics (14 atoms, 288 k-points, 107 empty bands): 6.6 min on 16 vCPUs (AMD EPYC)."]}}